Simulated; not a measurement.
{"formula": "YCoSn", "space_group": "P-62m", "property": "Bader charges", "method": {"name": "r²SCAN, with Bader's analysis of the density", "program": "our DFT code", "known_error": "In our tests on over 100 crystals, our DFT code's and VASP's mean charges of an element differed by 0.01 e in the median, and by about 0.3 e at most, in perchlorates, where our DFT code's match a calculation with all the electrons."}, "notes": ["Sites are numbered by element in the order of the structure's list, and are given only where an element's atoms differ by 0.05 e or more.", "A Bader charge is not an oxidation state: in a salt it's usually smaller, and in an alloy it also counts how the atoms share the space.", "Our own script averages the atoms' charges, and gives any maximum of the density on a bond between two like atoms of a non-metal or metalloid to those atoms.", "Electrons between the atoms, as in an electride, count as an atom's unless the density has a maximum there.", "The values leave out spin–orbit coupling.", "The remaining notes are on the crystal's structure and ground state.", "r²SCAN puts the magnetic metals Cr, Fe and Co too low in energy beside many of their compounds, so one that has been made can seem unstable, most of all where that element is among its competing phases.", "r²SCAN can give a metal moments that are too large, or that the real one lacks, and can choose the wrong order."], "caution": "The crystal's structure or ground state is in some doubt; see the notes after the results.", "values": {"mean_charges_e": {"Y": 1.57, "Co": -0.94, "Sn": -0.63}, "charges_of_unlike_sites_e": {"Co1": -0.75, "Co2": -1.03}, "mean_basin_volumes_Å3": {"Y": 15.8, "Co": 19.5, "Sn": 25.3}}, "structure": {"cell": {"a": 7.308, "c": 3.929}, "sites": [["Y", "3f", 0.4006, 0, 0], ["Co", "1a", 0, 0, 0], ["Co", "2d", "1/3", "2/3", 0.5], ["Sn", "3g", 0.7468, 0, 0.5]], "relaxed_in": "r²SCAN", "starting_structure": "a calculated one from the Open Quantum Materials Database"}, "ground_state": {"method": "r²SCAN", "program": "our DFT code", "energy_above_hull_meV_per_atom": 133, "magnetic_order": "antiferromagnetic"}, "notes_on_the_results": {"notes": ["The remaining notes are on the crystal's structure and ground state.", "Another structure of this formula, one from the Materials Project in space group Pnma, lies 67 meV per atom below the crystal.", "In its magnetic order, a distortion strains the crystal by up to 0.7% and shifts atoms by up to 0.04 Å, which is averaged out in the structure that is given."]}, "run_times": {"this_property": ["Our DFT code, r²SCAN single point with Bader charges (18 atoms, 240 k-points, spin-polarised): 4.2 min on 16 vCPUs (Intel Xeon)."]}}